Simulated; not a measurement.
{"formula": "In3TeSe3", "space_group": "R-3", "property": "surface energy and work function", "of": {"face": "(0 0 0 1)", "termination": "3 Se, with 3 In at 1.27 Å beneath it as cut"}, "method": {"name": "r²SCAN+rVV10 on a slab", "program": "dft", "known_error": "In our r²SCAN tests, work functions were 0.2 eV too low on average and up to 0.7 (37 faces of 16 crystals), and five elements' mean surface energies within 21% of measurement; compounds' are untested."}, "notes": ["The surface stress is rough: in our test on one face of a metal, it went from 0.8 to 1.9 N/m with the mesh and the thickness.", "Layers, chains or molecules can stay where the learned potential left them, with forces under the limit, so the outer atoms' moves are unsure.", "The cut breaks no bond between nearest neighbours.", "The slab is bare and stoichiometric. A learned potential (PET-OMat) chose its cut and starting positions, from which r²SCAN+rVV10 relaxed it. A reconstruction may have been missed, and no other thickness was tried.", "The values leave out spin–orbit coupling."], "values": {"surface_energy_J_per_m2": 0.15, "cleavage_energy_meV_per_A2": 18.2, "work_function_eV": 5.02, "tensile_surface_stress_averaged_over_directions_N_per_m": 0.1, "outer_atoms_move_out_from_slab_middle_A": {"Se": 0.0}}, "structure": {"cell": {"a": 6.995, "c": 29.294}, "sites": [["In", "18f", 0.0003, 0.3521, 0.4285], ["Te", "6c", 0, 0, 0.1668], ["Se", "18f", 0.0008, 0.3174, 0.6149]], "relaxed_in": "r²SCAN+rVV10", "starting_structure": "a calculated one from the Alexandria database", "slab": {"atoms": 28, "thickness_A": 19.5, "surface_cell": {"a": 7.0, "b": 7.0, "gamma": 120.0}}}, "ground_state": {"method": "r²SCAN+rVV10", "program": "dft", "energy_above_hull_meV_per_atom": 109, "magnetic_order": "none"}, "run_times": {"this_property": ["The learned potential PET-OMat, first guess at the structure, which DFT may not use (14 atoms): 13 s on 4 vCPUs (AMD EPYC).", "The learned potential PET-OMat, screening and relaxations of candidate slabs, 3 runs (at most 112 atoms): from 3.2 min (1 face) to 8.8 min (15 faces) on 16 vCPUs (AMD EPYC), summing to 16 min.", "r²SCAN+rVV10 relaxation in a fixed cell, 4 runs (cell with vacuum): from 30 s (28 atoms, 36 k-points, 4 steps) to 3.3 min (56 atoms, 12 k-points, 10 steps) on 16 vCPUs (AMD EPYC), summing to 8.6 min.", "r²SCAN+rVV10 single point, 7 runs: from 29 s (28 atoms, 64 k-points, cell with vacuum) to 2.6 min (42 atoms, 40 k-points, cell with vacuum) on 16 vCPUs (AMD EPYC), summing to 10 min.", "Together these used 9.2 vCPU-hours.", "These runs were for 4 cuts of its faces together."]}}